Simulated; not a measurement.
{"formula": "La2GaAl2", "space_group": "C2/m", "property": "Bader charges", "method": {"name": "r²SCAN, with Bader's analysis of the density", "program": "our DFT code", "known_error": "In our tests on over 100 crystals, our DFT code's and VASP's mean charges of an element differed by 0.01 e in the median, and by about 0.3 e at most, in perchlorates, where our DFT code's match a calculation with all the electrons."}, "notes": ["Sites are numbered by element in the order of the structure's list, and are given only where an element's atoms differ by 0.05 e or more.", "A Bader charge is not an oxidation state: in a salt it's usually smaller, and in an alloy it also counts how the atoms share the space.", "Our own script averages the atoms' charges, and gives any maximum of the density on a bond between two like atoms of a non-metal or metalloid to those atoms.", "Electrons between the atoms, as in an electride, count as an atom's unless the density has a maximum there."], "values": {"mean_charges_e": {"La": 1.26, "Ga": -1.96, "Al": -0.28}, "charges_of_unlike_sites_e": {"La1": 1.14, "La2": 1.38, "Al1": 0.12, "Al2": -0.69}, "mean_basin_volumes_Å3": {"La": 26.2, "Ga": 31.4, "Al": 24.0}}, "structure": {"cell": {"a": 11.75, "b": 4.384, "c": 11.503, "beta": 117.31}, "sites": [["La", "4i", 0.1165, 0, 0.4076], ["La", "4i", 0.2866, 0, 0.8534], ["Ga", "4i", 0.4418, 0, 0.1877], ["Al", "4i", 0.033, 0, 0.9093], ["Al", "4i", 0.392, 0, 0.384]], "relaxed_in": "r²SCAN", "starting_structure": "a calculated one from the Alexandria database"}, "ground_state": {"method": "r²SCAN", "program": "our DFT code", "energy_above_hull_meV_per_atom": 46, "magnetic_order": "none"}, "run_times": {"this_property": ["Our DFT code, r²SCAN single point with Bader charges (10 atoms, 400 k-points): 15 s on 16 vCPUs (AMD EPYC)."]}}